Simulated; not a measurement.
{"material": "amorphous SiO₂/largely crystalline HfO₂ with an oxide layer of 75% Ac and 25% Sr", "family": "dipole layers between amorphous silica and largely crystalline hafnia", "design": {"dopant": "Ac", "codopant": "Sr", "share": 25}, "added_cations_1e14_per_cm2": {"Ac": 5.44, "Sr": 1.81}, "method": "Learned potentials made this structure. NEP89 quenched the two films, and PET-MAD relaxed them, and then, with every mass set to 25 u, melted the middle of the stack at 5000 K, held it at 3200 K for 4.5 ps, cooled it to 1400 K in 9 ps and then to 100 K, and relaxed it. r²SCAN at 500 eV (PAW, Γ point, dipole correction) then relaxed it for up to 12 steps, towards 0.12 eV/Å. Atoms tagged 0 stayed where the potentials put them, and those tagged 2 moved as one body. The undoped stacks' and crystalline oxides' values were calculated beforehand in the DFT code, with the same PAW files. A threshold shift is the vacuum step of a blank, which is the same stack with a layer of HfO₂, less this stack's.", "check_against_measurements": "This method missed its check: for six elements, differences between mean shifts were 0.32 V off, where 0.25 was allowed and predicting no change gives 0.44. That supports a large change's direction, and not its size. The other quantities are unchecked. No measured shift was compared for Ac. Measured with Sr alone, in other stacks: the most negative of five caps of unknown dose (Kirsch et al., Applied Physics Letters, 2008), whose shifts were 0.25 to 0.6 V in size (Sivasubramani et al., VLSI Symposium 2007).", "limits": "There is no silicon channel, gate metal or fixed charge, and the layer was put at the interface by hand. The potentials have no explicit long-range electrostatics. PET-MAD's energies favour large dipoles more than r²SCAN's do, so it probably exaggerates differences between layers. The slab's free faces can set its gap. The melt's height is fixed by an assumed volume for each oxide, which the added thickness mostly repeats.", "note": "This is one small glass. Its step scatters from glass to glass by 0.6 to 1.2 V, depending on the layer, so only the mean of many is a prediction. A state's shares are as the DFT code divides it among the atoms, and another division would give other shares.", "zero_of_the_shifts": "The blank only adds HfO₂ to HfO₂, which should shift nothing, yet its vacuum step lies 0.26 ± 0.05 V from that of the stack with no layer, for an unknown cause. So the zero of these shifts is unsure by about that much, and those from the blank were mostly more negative than the measured ones.", "threshold_shift_of_all_cells_V": {"mean": -0.721, "standard_error": 0.079, "cells": 128, "mean_from_the_stack_with_no_layer": -0.456}, "r2SCAN": {"vacuum_step_hafnia_less_silica_eV": 0.279, "slab_gap_eV": 3.179, "highest_filled_state_shares": {"Si": 0.01, "O": 0.94, "Hf": 0.0, "Ac": 0.05, "Sr": 0.0}, "lowest_empty_state_shares": {"Si": 0.2, "O": 0.71, "Hf": 0.0, "Ac": 0.01, "Sr": 0.08}, "threshold_shift_V": -2.421, "largest_force_left_eV_per_angstrom": 0.66, "dopants": {"Ac": {"effective_coordination_number": 5.29, "oxygen_bond_angstrom": 2.515, "share_of_its_oxygens_on_Si": 0.62, "share_of_its_oxygens_on_Hf": 0.38}, "Sr": {"effective_coordination_number": 5.83, "oxygen_bond_angstrom": 2.578, "share_of_its_oxygens_on_Si": 0.57, "share_of_its_oxygens_on_Hf": 0.5}}, "Si_O_Si_bridges": 40, "oxygens_on_one_Si": 16, "O_O_bonds": 0}, "structure_from_the_learned_potentials": {"cell_angstrom": [10.5, 10.5, 30.0], "elements": "Si Si O O O Si O Si Si O O Si O O Si O O O O O O Si O O Si Si Si Si O O O Si O O O O Si O Si O O O O O Si O O O Si O O Si O Si O O Si O O O Si O Si O O O O O Si O Si O Hf O Hf O O O O O O O O O Hf Hf Hf Hf O O O O O O O Hf Hf Hf O O O O O Hf Hf O O O O Hf O Hf O O O Hf O Hf Hf O Hf O O Hf O O O O Hf Hf Hf O Hf O O O O O Hf O Hf O O O O Ac O O Sr O O Ac O Ac O O Ac O Ac Ac O Sr O", "tags": "1101001110111000010010110100001001100010000000110111110001011111001110111111111111212121212221121122212222212222121221221212122121211121211112221111111111111111111", "positions_angstrom": [[10.104, 7.775, 12.428], [5.758, 7.529, 9.673], [6.332, 1.3, 5.376], [5.1, 1.063, 15.091], [5.314, 8.679, 8.584], [4.929, 1.329, 6.23], [4.585, 1.408, 12.465], [8.091, 3.595, 10.74], [0.412, 0.464, 12.515], [9.841, 3.925, 7.103], [7.416, 4.654, 11.691], [7.994, 1.068, 12.198], [1.5, 3.793, 11.65], [1.359, 10.039, 5.623], [8.41, 9.022, 7.57], [3.289, 8.158, 5.803], [5.456, 6.79, 6.599], [9.63, 3.429, 11.246], [3.045, 9.826, 7.816], [9.927, 9.384, 7.141], [4.494, 6.674, 10.19], [8.284, 3.799, 7.565], [0.8, 1.237, 11.098], [1.363, 0.826, 13.712], [10.483, 0.13, 6.268], [10.187, 10.304, 16.849], [7.74, 1.018, 6.15], [6.879, 6.454, 7.294], [4.402, 2.863, 6.31], [0.426, 1.409, 7.138], [2.96, 9.661, 12.253], [3.821, 6.833, 6.582], [3.861, 0.31, 5.54], [9.472, 1.15, 12.875], [0.492, 2.657, 18.788], [8.003, 7.577, 6.965], [0.567, 2.962, 7.529], [3.082, 6.84, 8.06], [0.532, 2.836, 10.753], [7.867, 2.301, 7.137], [8.279, 9.181, 9.162], [9.19, 0.723, 5.397], [6.716, 6.516, 8.913], [3.444, 5.372, 5.956], [4.472, 10.071, 8.589], [1.948, 3.514, 6.955], [8.002, 10.026, 11.688], [4.287, 10.311, 10.213], [2.856, 9.693, 6.185], [9.884, 1.194, 16.138], [7.58, 2.033, 10.971], [3.466, 5.804, 9.27], [6.58, 8.113, 10.903], [7.7, 6.219, 17.468], [8.104, 3.951, 9.157], [0.556, 2.949, 9.148], [3.469, 4.04, 6.905], [8.796, 9.478, 17.165], [7.447, 10.14, 6.932], [9.183, 7.591, 13.709], [5.513, 1.911, 13.771], [5.606, 3.487, 14.071], [1.874, 5.372, 11.938], [0.78, 6.654, 12.173], [3.98, 4.497, 8.41], [5.157, 0.792, 7.763], [2.241, 5.77, 10.322], [9.217, 7.738, 11.055], [4.404, 10.334, 11.983], [7.414, 4.981, 6.869], [8.035, 8.775, 10.691], [0.302, 9.304, 12.28], [7.534, 6.567, 20.607], [9.353, 0.269, 20.56], [7.543, 1.526, 20.352], [9.907, 4.707, 14.827], [9.34, 2.701, 20.956], [7.472, 7.422, 18.654], [9.037, 5.374, 17.879], [7.27, 10.138, 19.476], [9.229, 5.445, 20.678], [1.006, 5.076, 19.439], [2.292, 9.566, 24.615], [5.847, 7.805, 20.916], [2.29, 2.882, 23.09], [3.806, 1.296, 20.525], [5.789, 8.131, 23.095], [9.167, 9.263, 19.215], [4.04, 6.728, 22.609], [7.747, 3.148, 19.072], [9.291, 9.563, 24.62], [7.539, 9.25, 22.803], [2.289, 1.506, 24.562], [9.202, 7.982, 20.917], [8.053, 6.917, 16.072], [4.042, 0.217, 24.187], [2.33, 3.701, 18.519], [9.582, 3.995, 19.329], [2.29, 6.757, 24.565], [0.54, 9.25, 22.8], [0.543, 6.729, 22.608], [0.203, 7.794, 18.805], [0.54, 4.0, 22.797], [5.79, 2.883, 23.09], [7.541, 0.216, 24.188], [2.288, 4.315, 24.616], [7.538, 6.73, 22.609], [6.114, 5.26, 20.254], [4.039, 1.479, 22.606], [7.54, 5.466, 24.188], [0.542, 1.478, 22.604], [9.29, 2.882, 23.089], [3.844, 4.642, 19.509], [5.791, 4.311, 24.619], [1.783, 4.472, 16.74], [4.04, 5.466, 24.191], [7.541, 1.478, 22.605], [4.232, 6.439, 20.427], [0.541, 5.466, 24.188], [9.291, 6.753, 24.563], [0.605, 1.32, 20.414], [4.04, 4.0, 22.802], [2.362, 7.394, 20.786], [9.29, 8.132, 23.094], [2.096, 0.077, 20.656], [4.043, 9.253, 22.798], [9.29, 1.502, 24.558], [2.574, 1.141, 16.169], [2.291, 8.133, 23.093], [5.664, 9.019, 18.85], [0.541, 0.217, 24.186], [6.42, 5.223, 17.392], [5.712, 3.782, 18.752], [3.095, 1.777, 18.684], [5.79, 9.56, 24.624], [4.35, 7.441, 18.747], [9.291, 4.313, 24.617], [5.724, 2.418, 20.92], [4.385, 1.412, 17.004], [0.709, 9.279, 16.094], [0.461, 6.693, 20.45], [5.791, 1.5, 24.557], [7.541, 4.0, 22.8], [5.787, 6.752, 24.565], [7.04, 1.314, 13.459], [2.797, 9.623, 14.853], [2.235, 2.685, 20.96], [5.771, 1.759, 18.483], [2.03, 8.658, 10.418], [4.508, 10.039, 19.967], [4.832, 9.793, 17.176], [0.276, 6.589, 16.18], [2.87, 5.393, 13.148], [7.002, 8.782, 14.656], [0.227, 10.474, 18.445], [5.43, 9.502, 12.898], [0.796, 2.716, 15.224], [4.31, 3.516, 17.171], [7.688, 5.045, 14.001], [4.077, 5.492, 15.306], [2.558, 7.278, 15.575], [2.357, 9.126, 18.74], [5.937, 6.778, 14.427]]}, "structure_after_r2SCAN": {"cell_angstrom": [10.5, 10.5, 30.0], "elements": "Si Si O O O Si O Si Si O O Si O O Si O O O O O O Si O O Si Si Si Si O O O Si O O O O Si O Si O O O O O Si O O O Si O O Si O Si O O Si O O O Si O Si O O O O O Si O Si O Hf O Hf O O O O O O O O O Hf Hf Hf Hf O O O O O O O Hf Hf Hf O O O O O Hf Hf O O O O Hf O Hf O O O Hf O Hf Hf O Hf O O Hf O O O O Hf Hf Hf O Hf O O O O O Hf O Hf O O O O Ac O O Sr O O Ac O Ac O O Ac O Ac Ac O Sr O", "tags": "1101001110111000010010110100001001100010000000110111110001011111001110111111111111212121212221121122212222212222121221221212122121211121211112221111111111111111111", "positions_angstrom": [[10.034, 7.782, 12.436], [5.737, 7.512, 9.681], [6.332, 1.3, 5.376], [4.637, 1.072, 14.882], [5.314, 8.679, 8.584], [4.929, 1.329, 6.23], [4.388, 1.519, 12.279], [7.988, 3.649, 10.744], [0.251, 0.522, 12.551], [9.841, 3.925, 7.103], [7.219, 4.769, 11.522], [7.81, 1.106, 12.23], [1.402, 3.851, 11.622], [1.359, 10.039, 5.623], [8.41, 9.022, 7.57], [3.289, 8.158, 5.803], [5.456, 6.79, 6.599], [9.531, 3.509, 11.236], [3.045, 9.826, 7.816], [9.927, 9.384, 7.141], [4.483, 6.64, 10.182], [8.284, 3.799, 7.565], [0.623, 1.288, 11.129], [1.165, 0.916, 13.776], [10.483, 0.13, 6.268], [9.466, 10.242, 16.643], [7.74, 1.018, 6.15], [6.879, 6.454, 7.294], [4.402, 2.863, 6.31], [0.426, 1.409, 7.138], [2.695, 9.827, 12.098], [3.821, 6.833, 6.582], [3.861, 0.31, 5.54], [9.291, 1.206, 12.903], [-0.256, 2.606, 18.534], [8.003, 7.577, 6.965], [0.567, 2.962, 7.529], [3.082, 6.84, 8.06], [0.424, 2.886, 10.761], [7.867, 2.301, 7.137], [8.279, 9.181, 9.162], [9.19, 0.723, 5.397], [6.716, 6.516, 8.913], [3.444, 5.372, 5.956], [4.472, 10.071, 8.589], [1.948, 3.514, 6.955], [7.89, 10.104, 11.621], [4.193, 10.364, 10.145], [2.856, 9.693, 6.185], [9.112, 1.096, 15.899], [7.461, 2.104, 11.006], [3.45, 5.797, 9.263], [6.54, 8.107, 10.906], [7.062, 6.192, 17.265], [8.104, 3.951, 9.157], [0.556, 2.949, 9.148], [3.469, 4.04, 6.905], [8.066, 9.421, 16.939], [7.447, 10.14, 6.932], [9.206, 7.443, 13.717], [5.23, 1.96, 13.643], [5.358, 3.526, 13.912], [1.802, 5.43, 11.834], [0.764, 6.768, 11.996], [3.98, 4.497, 8.41], [5.157, 0.792, 7.763], [2.17, 5.763, 10.218], [9.152, 7.792, 11.064], [4.173, 10.44, 11.879], [7.414, 4.981, 6.869], [7.968, 8.815, 10.701], [0.164, 9.352, 12.358], [6.738, 6.467, 20.378], [8.539, 0.223, 20.344], [6.71, 1.486, 20.014], [9.318, 4.616, 14.736], [8.593, 2.641, 20.714], [6.823, 7.385, 18.464], [8.363, 5.318, 17.704], [6.493, 9.993, 19.373], [8.453, 5.427, 20.493], [0.23, 5.076, 19.308], [1.493, 9.509, 24.364], [5.058, 7.799, 20.66], [1.49, 2.825, 22.839], [3.01, 1.221, 20.3], [4.99, 8.074, 22.844], [8.376, 9.199, 19.002], [3.241, 6.671, 22.358], [6.962, 3.329, 18.982], [8.492, 9.506, 24.369], [6.74, 9.193, 22.552], [1.49, 1.449, 24.311], [8.424, 7.946, 20.705], [7.533, 6.899, 15.918], [3.243, 0.16, 23.936], [1.535, 3.726, 18.487], [8.838, 3.987, 19.156], [1.491, 6.7, 24.314], [-0.259, 9.193, 22.549], [-0.256, 6.672, 22.358], [-0.574, 7.78, 18.577], [-0.259, 3.943, 22.546], [4.991, 2.826, 22.839], [6.742, 0.159, 23.937], [1.489, 4.258, 24.365], [6.739, 6.673, 22.358], [5.268, 5.241, 20.085], [3.24, 1.422, 22.355], [6.741, 5.409, 23.938], [-0.257, 1.421, 22.353], [8.491, 2.825, 22.838], [3.105, 4.813, 19.076], [4.992, 4.254, 24.368], [1.28, 4.324, 16.654], [3.241, 5.409, 23.94], [6.742, 1.421, 22.354], [3.443, 6.482, 20.154], [-0.258, 5.409, 23.937], [8.492, 6.696, 24.312], [-0.247, 1.251, 20.138], [3.241, 3.943, 22.551], [1.571, 7.423, 20.595], [8.491, 8.075, 22.843], [1.328, 0.072, 20.266], [3.244, 9.196, 22.548], [8.491, 1.445, 24.307], [2.303, 0.41, 16.588], [1.492, 8.076, 22.842], [4.988, 8.906, 18.573], [-0.258, 0.16, 23.935], [5.726, 5.286, 17.254], [4.962, 3.7, 18.498], [2.953, 2.234, 18.562], [4.99, 9.503, 24.373], [3.54, 7.491, 18.489], [8.492, 4.256, 24.366], [4.925, 2.35, 20.671], [4.093, 1.242, 16.868], [0.07, 9.247, 15.978], [-0.318, 6.726, 20.232], [4.992, 1.443, 24.306], [6.742, 3.943, 22.549], [4.988, 6.694, 24.314], [6.773, 1.296, 13.443], [2.383, 9.42, 14.722], [1.442, 2.647, 20.679], [5.523, 1.618, 18.291], [1.834, 8.668, 10.366], [3.698, 10.182, 19.23], [4.852, 9.542, 16.696], [-0.321, 6.598, 16.035], [2.842, 5.518, 12.984], [6.404, 9.023, 14.831], [-0.584, 10.473, 18.259], [5.178, 9.562, 12.733], [0.078, 2.703, 15.191], [4.174, 3.277, 16.667], [7.156, 5.279, 13.847], [3.66, 5.451, 15.315], [1.987, 7.227, 15.546], [1.577, 9.162, 18.243], [5.338, 6.94, 14.459]]}, "run_times": ["melt and quench of 2 cells with the learned potential PET-MAD, 64 runs (163 atoms): 2,123 to 6,211 s each on 4 vCPUs (AMD EPYC, Intel Xeon).", "r²SCAN relaxation, 128 runs (163 atoms): 343 to 2,501 s each on 16 vCPUs (AMD EPYC, Intel Xeon).", "HSE06 single point, 4 runs (163 atoms): 776 to 2,224 s each on 16 vCPUs (AMD EPYC, Intel Xeon)."]}